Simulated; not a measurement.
{"formula": "NiRh5Se8", "space_group": "F-43m", "property": "magnetic ground state among collinear orders", "method": {"name": "r²SCAN", "program": "dft", "known_error": "On metals of V to Ni other than oxides and halides in our tests, it told rightly whether a magnet has a net moment or is an antiferromagnet in 82 of 96, made strong magnets' net moments 14% too large on average, and gave moments to 13 of 22 that have no magnetic order. Its competing phases and elements may have used any of our builds. Put on one zero, their energies agreed within 0.13 meV per atom in nine of ten, but about one magnetic run in fifty ended in another state."}, "notes": ["This is the lowest state found from five collinear starts."], "structure": {"cell": {"a": 10.239}, "sites": [["Ni", "4a", 0, 0, 0], ["Rh", "4c", 0.25, 0.25, 0.25], ["Rh", "16e", 0.6269, 0.6269, 0.6269], ["Se", "16e", 0.3838, 0.3838, 0.3838], ["Se", "16e", 0.8698, 0.8698, 0.8698]], "relaxed_in": "r²SCAN", "starting_structure": "a calculated one from the Alexandria database"}, "values": {"magnetic_order": "none", "kind_of_order_is_decided_in_this_method": true, "net_moment_μB_per_formula_unit": 0.0}, "ground_state": {"method": "r²SCAN", "program": "dft", "energy_above_hull_meV_per_atom": 28}}